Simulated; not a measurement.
{"formula": "C14H11N3O2S", "space_group": "P-1", "property": "electric field gradients and quadrupole couplings", "method": {"name": "r²SCAN+rVV10", "program": "dft", "known_error": "In our tests on 74 crystals, 83 quadrupole couplings of various elements lay typically 10% from the measured ones, and within 25% four times in five, though small ones can be far off."}, "notes": ["The gradients are for atoms at rest. Vzz is the tensor's principal value of largest size. A coupling is the size of eQVzz/h, for the isotope's tabulated quadrupole moment Q (Stone, IAEA, INDC(NDS)-0833, 2021). A site's number counts its element's sites in the structure's order.", "Our tests had no ²H, and no ¹⁴N in a molecule. Where water or a CH₃, NH₃ or NH₄ group turns, a measured coupling is an average, and can be far smaller.", "The remaining notes are on the crystal's structure and ground state.", "In a crystal of molecules, the gap in r²SCAN+rVV10 was typically 35 to 45% narrower than by G₀W₀ in our tests."], "caution": "The crystal's structure or ground state is in some doubt; see the notes after the results.", "values": {"sites": {"C1": {"Vzz_1e21_V_per_m2": 1.96, "asymmetry": 0.17}, "C2": {"Vzz_1e21_V_per_m2": 2.56, "asymmetry": 0.1}, "C3": {"Vzz_1e21_V_per_m2": -3.5, "asymmetry": 0.23}, "C4": {"Vzz_1e21_V_per_m2": 4.25, "asymmetry": 0.06}, "C5": {"Vzz_1e21_V_per_m2": 3.24, "asymmetry": 0.26}, "C6": {"Vzz_1e21_V_per_m2": -2.22, "asymmetry": 0.22}, "C7": {"Vzz_1e21_V_per_m2": 2.77, "asymmetry": 0.06}, "C8": {"Vzz_1e21_V_per_m2": 4.12, "asymmetry": 0.76}, "C9": {"Vzz_1e21_V_per_m2": 2.22, "asymmetry": 0.21}, "C10": {"Vzz_1e21_V_per_m2": -2.27, "asymmetry": 0.52}, "C11": {"Vzz_1e21_V_per_m2": -3.02, "asymmetry": 0.17}, "C12": {"Vzz_1e21_V_per_m2": 3.45, "asymmetry": 0.1}, "C13": {"Vzz_1e21_V_per_m2": 2.42, "asymmetry": 0.61}, "C14": {"Vzz_1e21_V_per_m2": 2.63, "asymmetry": 0.2}, "H1": {"Vzz_1e21_V_per_m2": 2.85, "asymmetry": 0.06, "isotope": "2H", "quadrupole_coupling_size_MHz": 0.197, "highest_NQR_line_MHz": 0.151}, "H2": {"Vzz_1e21_V_per_m2": 2.76, "asymmetry": 0.05, "isotope": "2H", "quadrupole_coupling_size_MHz": 0.191, "highest_NQR_line_MHz": 0.146}, "H3": {"Vzz_1e21_V_per_m2": 2.65, "asymmetry": 0.09, "isotope": "2H", "quadrupole_coupling_size_MHz": 0.183, "highest_NQR_line_MHz": 0.141}, "H4": {"Vzz_1e21_V_per_m2": 2.85, "asymmetry": 0.09, "isotope": "2H", "quadrupole_coupling_size_MHz": 0.197, "highest_NQR_line_MHz": 0.152}, "H5": {"Vzz_1e21_V_per_m2": 2.78, "asymmetry": 0.09, "isotope": "2H", "quadrupole_coupling_size_MHz": 0.192, "highest_NQR_line_MHz": 0.148}, "H6": {"Vzz_1e21_V_per_m2": 2.89, "asymmetry": 0.06, "isotope": "2H", "quadrupole_coupling_size_MHz": 0.199, "highest_NQR_line_MHz": 0.153}, "H7": {"Vzz_1e21_V_per_m2": 2.89, "asymmetry": 0.07, "isotope": "2H", "quadrupole_coupling_size_MHz": 0.2, "highest_NQR_line_MHz": 0.153}, "H8": {"Vzz_1e21_V_per_m2": 2.88, "asymmetry": 0.05, "isotope": "2H", "quadrupole_coupling_size_MHz": 0.199, "highest_NQR_line_MHz": 0.152}, "H9": {"Vzz_1e21_V_per_m2": 2.7, "asymmetry": 0.08, "isotope": "2H", "quadrupole_coupling_size_MHz": 0.186, "highest_NQR_line_MHz": 0.144}, "H10": {"Vzz_1e21_V_per_m2": 2.86, "asymmetry": 0.08, "isotope": "2H", "quadrupole_coupling_size_MHz": 0.197, "highest_NQR_line_MHz": 0.152}, "H11": {"Vzz_1e21_V_per_m2": 2.77, "asymmetry": 0.06, "isotope": "2H", "quadrupole_coupling_size_MHz": 0.191, "highest_NQR_line_MHz": 0.146}, "O1": {"Vzz_1e21_V_per_m2": 17.6, "asymmetry": 0.71, "isotope": "17O", "quadrupole_coupling_size_MHz": 10.9, "highest_NQR_line_MHz": 3.02}, "O2": {"Vzz_1e21_V_per_m2": 16.5, "asymmetry": 0.34, "isotope": "17O", "quadrupole_coupling_size_MHz": 10.2, "highest_NQR_line_MHz": 3.01}, "N1": {"Vzz_1e21_V_per_m2": -9.92, "asymmetry": 0.07, "Vzz_axis": "at 65° to its shortest bond (to N)", "isotope": "14N", "quadrupole_coupling_size_MHz": 4.9, "highest_NQR_line_MHz": 3.77}, "N2": {"Vzz_1e21_V_per_m2": -9.75, "asymmetry": 0.7, "Vzz_axis": "at 42° to its shortest bond (to N)", "isotope": "14N", "quadrupole_coupling_size_MHz": 4.82, "highest_NQR_line_MHz": 4.46}, "N3": {"Vzz_1e21_V_per_m2": -6.97, "asymmetry": 0.34, "Vzz_axis": "at 90° to its shortest bond (to C)", "isotope": "14N", "quadrupole_coupling_size_MHz": 3.45, "highest_NQR_line_MHz": 2.88}, "S": {"Vzz_1e21_V_per_m2": -21.4, "asymmetry": 0.7, "isotope": "33S", "quadrupole_coupling_size_MHz": 35.9, "highest_NQR_line_MHz": 19.4}}}, "structure": {"cell": {"a": 3.914, "b": 8.006, "c": 20.22, "alpha": 90.14, "beta": 92.28, "gamma": 100.21}, "sites": [["C", "2i", 0.0284, 0.1156, 0.1607], ["C", "2i", 0.0719, 0.9923, 0.787], ["C", "2i", 0.1179, 0.9263, 0.9023], ["C", "2i", 0.1959, 0.3258, 0.0521], ["C", "2i", 0.2168, 0.2715, 0.4557], ["C", "2i", 0.2942, 0.4065, 0.4123], ["C", "2i", 0.2932, 0.1174, 0.4356], ["C", "2i", 0.3159, 0.1373, 0.7982], ["C", "2i", 0.3659, 0.0738, 0.9127], ["C", "2i", 0.3962, 0.3914, 0.7358], ["C", "2i", 0.4452, 0.3887, 0.3515], ["C", "2i", 0.443, 0.0994, 0.3746], ["C", "2i", 0.477, 0.7662, 0.6686], ["C", "2i", 0.4682, 0.1796, 0.8605], ["H", "2i", 0.0403, 0.0361, 0.2625], ["H", "2i", 0.097, 0.2894, 0.502], ["H", "2i", 0.0934, 0.4113, 0.0854], ["H", "2i", 0.2229, 0.2282, 0.1701], ["H", "2i", 0.2236, 0.3813, 0.003], ["H", "2i", 0.2364, 0.0072, 0.467], ["H", "2i", 0.3289, 0.7101, 0.1328], ["H", "2i", 0.3615, 0.7812, 0.7153], ["H", "2i", 0.4492, 0.3055, 0.0718], ["H", "2i", 0.4845, 0.1019, 0.9617], ["H", "2i", 0.4951, -0.0243, 0.3607], ["O", "2i", 0.0385, 0.8303, 0.957], ["O", "2i", 0.4289, 0.2299, 0.7419], ["N", "2i", 0.237, 0.5711, 0.4182], ["N", "2i", 0.3404, 0.6554, 0.3673], ["N", "2i", 0.4751, 0.5482, 0.3241], ["S", "2i", 0.2289, 0.5073, 0.7885]], "relaxed_in": "r²SCAN+rVV10", "starting_structure": "a measured one from the Crystallography Open Database"}, "ground_state": {"method": "r²SCAN+rVV10", "program": "dft", "energy_above_hull_meV_per_atom": 314, "magnetic_order": "none"}, "notes_on_the_results": {"notes": ["By Löwdin's projections, N1's p orbital along the axis of Vzz holds 1.55 electrons, and the two across it 1.07 each on average; N2's p orbital along the axis of Vzz holds 1.45 electrons, and the two across it 1.04 each on average; N3's p orbital along the axis of Vzz holds 1.48 electrons, and the two across it 1.14 each on average. These counts move charge from anions to cations, so they compare only between sites with like neighbours, and to about 0.03 electron. In our tests such counts followed large changes of a gradient, but not always those of about 10%.", "The remaining notes are on the crystal's structure and ground state.", "Its volume ends 8% smaller and its cell's a ends 7% shorter than in the measured structure from which it began. The calculation leaves out thermal and zero-point expansion."]}, "run_times": {"this_property": ["r²SCAN+rVV10 single point with electric field gradients (62 atoms, 64 k-points): 17 s on 16 vCPUs (AMD EPYC).", "r²SCAN+rVV10 single point (62 atoms, 64 k-points): 32 s on 16 vCPUs (AMD EPYC).", "Together these used 13 vCPU-minutes."]}}